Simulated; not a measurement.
{"formula": "SnSbAs", "space_group": "Imm2", "property": "relaxed structure and formation energy", "method": {"name": "r²SCAN+rVV10", "program": "dft"}, "notes": ["A learned potential took the relaxation's first steps, and DFT finished it. No distortion of lower symmetry was looked for, except any that an order of spins or orbitals brings, so the crystal may be unstable against one.", "The values with spin–orbit coupling rest on a further run, with no atom moved. All the others leave it out.", "The hull is built from a list of measured and predicted phases of these elements, in the same method. Most of those were relaxed by a learned potential and then loosely by DFT, which in a few left the potential's cell as it was.", "The states at the Fermi level are averaged over about 0.1 eV.", "A label such as Sb1 counts that element's sites, in the structure's order.", "Our list of phases has no other structure of this formula, so none was compared."], "values": {"formation_energy_eV_per_atom": -0.019, "energy_above_hull_meV_per_atom": 44, "cohesive_energy_eV_per_atom": 3.13, "band_gap_eV": 0.0, "states_at_fermi_level_per_eV_per_atom": 0.29, "unenhanced_sommerfeld_coefficient_mJ_per_K2_per_mol_of_atoms": 0.68, "density_g_per_cm3": 6.63, "volume_Å3_per_atom": 26.32, "magnetic_order": "none", "formation_energy_with_spin_orbit_eV_per_atom": -0.016, "band_gap_with_spin_orbit_eV": 0.0, "states_at_fermi_level_with_spin_orbit_per_eV_per_atom": 0.29, "dimensions_of_bonding": 3, "is_polar": true, "nearest_neighbours_Å": {"Sn–As": 2.71, "Sb–Sb": 2.86}, "neighbours": {"Sn": "3 As (1 at 2.71 and 2 at 2.83 Å) and 2 Sb at 3.03 Å [SnAs₃, with angles of 93 and 101°]", "Sb1": "1 Sb at 2.86 Å and 4 As at 2.91 Å [SbAs₄, all to one side, with angles of 90 and 170°]", "Sb2": "1 Sb at 2.86 Å and 4 Sn at 3.03 Å", "As": "3 Sn (1 at 2.71 and 2 at 2.83 Å) and 2 Sb at 2.91 Å [AsSn₃Sb₂ square pyramid]"}, "lowest_mixture_of_other_formulas": [{"formula": "SnAs", "space_group": "I4mm", "share_of_atoms": 0.667, "formation_energy_eV_per_atom": -0.094, "structure_is_by_analogy": true}, {"formula": "Sb", "share_of_atoms": 0.333}], "energy_above_that_mixture_meV_per_atom": 44}, "structure": {"cell": {"a": 4.102, "b": 12.245, "c": 6.288}, "sites": [["Sn", "4d", 0, 0.3226, 0], ["Sb", "2a", 0, 0, 0.0316], ["Sb", "2a", 0, 0, 0.5775], ["As", "4d", 0, 0.3327, 0.5702]], "relaxed_in": "r²SCAN+rVV10", "before_relaxation": {"source": "a calculated one from the Alexandria database", "space_group": "Imm2", "cell": {"a": 4.176, "b": 12.292, "c": 6.38}, "sites": [["Sn", "4d", 0, 0.322, 0], ["Sb", "2a", 0, 0, 0.0318], ["Sb", "2a", 0, 0, 0.5774], ["As", "4d", 0, 0.3345, 0.5705]]}}, "notes_on_the_results": {"notes": ["Through its 3 As, Sn shares an edge with 1 Sb, and corners with 6 Sn (Sn–As–Sn 93 to 97°) and 4 Sb. Through its 4 As, Sb1 shares edges with 2 Sn and 2 Sb, and corners with 8 Sn.", "The formation energy is relative to grey Sn, rhombohedral Sb and grey As.", "No moments survive from a start with parallel spins.", "Its electrons could fill whole bands, but these overlap the next by at least 1.75 eV."], "on_the_method": {"known_error": "On compounds with a large volume per atom in our tests, it missed measured formation enthalpies by 0.06 eV per atom and volumes by 1.7% on average. Its competing phases and elements may have used any of our builds. Put on one zero, their energies agreed within 0.13 meV per atom in nine of ten, but about one magnetic run in fifty ended in another state."}}, "run_times": {"relaxation_and_ground_state": ["The learned potential PET-MAD, first guess at the structure, which DFT may not use (6 atoms): 9 s on 4 vCPUs (Intel Xeon).", "r²SCAN+rVV10 single point, 4 runs (6 atoms): from 9 s (192 k-points, light settings) to 25 s (540 k-points) on 4 vCPUs (AMD EPYC), summing to 65 s.", "r²SCAN+rVV10 relaxation (6 atoms, 243 k-points, 8 steps): 14 s on 16 vCPUs (AMD EPYC).", "r²SCAN+rVV10 single point with band energies (6 atoms, 320 k-points, bands at 233 k-points): 15 s on 16 vCPUs (AMD EPYC).", "r²SCAN+rVV10 single point with density of states (6 atoms, 135 k-points, 1,080-point k-mesh for the density of states): 10 s on 16 vCPUs (AMD EPYC).", "r²SCAN+rVV10+SOC single point with density of states (6 atoms, 135 k-points, 1,080-point k-mesh for the density of states): 26 s on 16 vCPUs (AMD EPYC).", "Together these used 22 vCPU-minutes."]}}